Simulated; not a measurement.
{"formula": "ThSi", "space_group": "Pnma", "property": "plasma frequency and Fermi velocity", "method": {"name": "r²SCAN", "program": "The DFT code and BoltzTraP2 26.3.1", "known_error": "In our tests on 28 metals, its plasma frequencies missed the measured ones by 13% in the median and were mostly too high, most of all in the magnets Fe and FeSn, at 1.7 and 2.6 times the measured."}, "notes": ["BoltzTraP2 interpolated the bands from 1221 irreducible k-points. The sums over the Fermi surface are at 300 K, without spin–orbit coupling. The plasma frequency is Drude's, unscreened. All electrons are taken to have one mean free path λ, which isn't calculated. Correlations that make electrons heavier are left out."], "caution": "The crystal's structure or ground state is in some doubt; see the notes after the results.", "values": {"plasma_frequency_eV": 2.8, "rms_fermi_velocity_1e5_m_per_s": 3.69, "resistivity_times_mean_free_path_1e-16_ohm_m2": 24.5, "lowest_plasma_frequency_eV": 2.48, "highest_plasma_frequency_eV": 3.12, "resistivity_times_mean_free_path_along_best_axis_1e-16_ohm_m2": 19.5, "resistivity_times_mean_free_path_along_worst_axis_1e-16_ohm_m2": 29.1}, "structure": {"cell": {"a": 7.99, "b": 4.127, "c": 5.917}, "sites": [["Th", "4c", 0.18, 0.25, 0.1236], ["Si", "4c", 0.0379, 0.25, 0.6262]], "relaxed_in": "r²SCAN", "starting_structure": "a measured one from the Crystallography Open Database"}, "ground_state": {"method": "r²SCAN", "program": "dft", "energy_above_hull_meV_per_atom": 0, "magnetic_order": "none"}, "notes_on_the_results": {"notes": ["The plasma frequency is 3.12 eV along c, 2.75 along b and 2.48 along a, with a root mean square of 2.80. On their own k-mesh, these sums have 0.54 states per eV and atom at the Fermi level.", "The resistivity times λ is 19.5 × 10⁻¹⁶ Ω m² along c, 27.3 along b and 29.1 along a, with a harmonic mean of 24.5.", "The remaining notes are on the crystal's structure and ground state.", "Only estimates put some other structures of this formula higher, so one may still be lower. They rest partly on a stored DFT result in the DFT code's r²SCAN, and partly on a structure that a learned potential relaxed, and DFT didn't."]}, "run_times": {"this_property": ["r²SCAN single point with band energies (8 atoms, 240 k-points, bands at 84 k-points): 21 s on 4 vCPUs (AMD EPYC).", "r²SCAN single point with band energies, 6 runs (8 atoms, 240 k-points): from 7 s (bands at 192 k-points) to 30 s (bands at 1,221 k-points) on 16 vCPUs (AMD EPYC), summing to 83 s.", "BoltzTraP2, band interpolation and Boltzmann transport, 4 runs (8 atoms, 8 bands): from 2 s (84 irreducible k-points) to 7 s (1,221 irreducible k-points) on 4 vCPUs (AMD EPYC), summing to 16 s.", "Together these used 25 vCPU-minutes."]}}